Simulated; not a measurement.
{"formula": "ErCoSn", "space_group": "Pnma", "property": "Bader charges", "method": {"name": "r²SCAN, with Bader's analysis of the density", "program": "our DFT code", "known_error": "In our tests on ten compounds of lanthanides with 4f in the core, our DFT code's charge on the lanthanide was 0.03 to 0.08 e higher than VASP's, and no other element's differed by more."}, "notes": ["A Bader charge is not an oxidation state: in a salt it's usually smaller, and in an alloy it also counts how the atoms share the space.", "Our own script averages the atoms' charges, and gives any maximum of the density on a bond between two like atoms of a non-metal or metalloid to those atoms.", "Electrons between the atoms, as in an electride, count as an atom's unless the density has a maximum there.", "The values leave out spin–orbit coupling.", "The remaining notes are on the crystal's structure and ground state.", "Er is calculated as trivalent, with its 4f electrons held in the core, so their moment and levels are left out. Its PAW file is pslibrary's, regenerated with an added f projector that was set by agreement with VASP.", "r²SCAN puts the magnetic metals Cr, Fe and Co too low in energy beside many of their compounds, so one that has been made can seem unstable, most of all where that element is among its competing phases.", "A non-collinear magnetic order, of which none was calculated, may be lower.", "The ground state's values with spin–orbit coupling are our DFT code's without it, plus the changes that VASP finds in r²SCAN, since our DFT code can't add it with our PAW files that hold 4f electrons in the core.", "r²SCAN can give a metal moments that are too large, or that the real one lacks, and can choose the wrong order."], "caution": "The crystal's structure or ground state is in some doubt; see the notes after the results.", "structure": {"cell": {"a": 7.245, "b": 4.557, "c": 7.416}, "sites": [["Er", "4c", 0.023, 0.25, 0.2136], ["Co", "4c", 0.3422, 0.25, 0.9342], ["Sn", "4c", 0.2107, 0.25, 0.6024]], "relaxed_in": "r²SCAN", "starting_structure": "a calculated one from the Materials Project"}, "values": {"mean_charges_e": {"Er": 1.5, "Co": -0.6, "Sn": -0.9}, "mean_basin_volumes_Å3": {"Er": 16.8, "Co": 17.5, "Sn": 26.9}}, "ground_state": {"method": "r²SCAN", "program": "our DFT code", "energy_above_hull_meV_per_atom": 27, "magnetic_order_without_4f_moments": "antiferromagnetic"}, "notes_on_the_results": {"notes": ["The remaining notes are on the crystal's structure and ground state.", "Learned potentials relaxed some other structures of this formula and put them higher, and DFT didn't calculate them, so one may still be lower."]}, "run_times": {"this_property": ["Our DFT code, r²SCAN single point with Bader charges (12 atoms, 350 k-points, spin-polarised): 61 s on 16 vCPUs (AMD EPYC)."]}}